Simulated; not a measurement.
{"formula": "Cs2NaCu2Cl6", "space_group": "C2/m", "property": "relaxed structure and formation energy", "method": {"name": "r²SCAN+U+rVV10 (U = 3 eV on Cu)", "program": "dft", "known_error": "On oxides, oxysalts and halides of mono- and divalent Cu in our tests, each left out of the fit of its elements' energies, it missed measured formation enthalpies by 0.02 eV per atom on average. Its competing phases and elements may have used any of our builds. Put on one zero, their energies agreed within 0.13 meV per atom in nine of ten, but about one magnetic run in fifty ended in another state."}, "notes": ["The hull is built from a list of measured and predicted phases of these elements, in the same method. Most of those were relaxed by a learned potential and then loosely by DFT, which in a few left the potential's cell as it was.", "The energies of the metals with a U, and of O₂, F₂ and Cl₂, each have a shift that is fitted to measured formation enthalpies.", "The states at the Fermi level are averaged over about 0.1 eV.", "A label such as Cl1 counts that element's sites, in the structure's order.", "The formation energy is relative to bcc Cs, bcc Na, Cu's fitted energy and Cl₂'s fitted energy.", "Our list of phases has no other structure of this formula, so none was compared.", "r²SCAN+U+rVV10 can choose the wrong magnetic order, or give one to a crystal that really has none."], "caution": "Some of these results are doubtful; see the notes after them.", "structure": {"cell": {"a": 13.01, "b": 7.179, "c": 7.588, "beta": 119.53}, "sites": [["Cs", "4i", 0.2306, 0, 0.7121], ["Na", "2a", 0, 0, 0], ["Cu", "4i", 0.4302, 0, 0.2884], ["Cl", "4i", 0.2435, 0, 0.2046], ["Cl", "8j", 0.0281, 0.252, 0.2866]], "relaxed_in": "r²SCAN+U+rVV10 (U = 3 eV on Cu)", "before_relaxation": {"source": "a calculated one from the Alexandria database", "space_group": "C2/m", "cell": {"a": 13.132, "b": 7.234, "c": 8.351, "beta": 117.79}, "sites": [["Cs", "4i", 0.2103, 0, 0.6944], ["Na", "2a", 0, 0, 0], ["Cu", "4i", 0.4341, 0, 0.2404], ["Cl", "4i", 0.2491, 0, 0.1518], ["Cl", "8j", 0.0415, 0.2511, 0.2834]]}}, "values": {"formation_energy_eV_per_atom": -1.534, "energy_above_hull_meV_per_atom": 52, "band_gap_eV": 0.0, "states_at_fermi_level_per_eV_per_atom": 0.49, "unenhanced_sommerfeld_coefficient_mJ_per_K2_per_mol_of_atoms": 1.17, "density_g_per_cm3": 3.39, "volume_Å3_per_atom": 28.03, "magnetic_order": "ferromagnetic", "kind_of_order_is_decided_in_this_method": false, "net_moment_μB_per_formula_unit": 1.0, "dimensions_of_bonding": 3, "is_polar": false, "nearest_neighbours_Å": {"Cu–Cl": 2.19, "Na–Cl": 2.71, "Cs–Cl": 3.5}, "neighbours": {"Cs": "10 Cl at 3.50 to 3.94 Å and 1 Cu at 3.83 Å [2 more Cl at 4.53 Å]", "Na": "6 Cl (4 at 2.71 and 2 at 2.76 Å) [NaCl₆ octahedron, angles 83 to 97°]", "Cu": "3 Cl at 2.19 Å and 1 Cu at 2.80 Å [CuCl₃ trigonal plane]", "Cl1": "1 Cu at 2.19 Å, 1 Na at 2.76 Å and 4 Cs (2 at 3.63, 1 at 3.66 and 1 at 3.94 Å)", "Cl2": "1 Cu at 2.19 Å, 1 Na at 2.71 Å and 3 Cs (1 at 3.50, 1 at 3.61 and 1 at 3.82 Å)"}, "lowest_mixture_of_other_formulas": [{"formula": "CsCuCl3", "space_group": "P6_122", "share_of_atoms": 0.455, "formation_energy_eV_per_atom": -1.427, "structure_is_from": "the Materials Project"}, {"formula": "Cs3Cu2Cl5", "space_group": "Pnma", "share_of_atoms": 0.227, "formation_energy_eV_per_atom": -1.685, "structure_is_from": "the Materials Project"}, {"formula": "NaCl", "space_group": "Fm-3m", "share_of_atoms": 0.182, "formation_energy_eV_per_atom": -2.091, "structure_is_from": "the Materials Project"}, {"formula": "CsCu2Cl3", "space_group": "Cmcm", "share_of_atoms": 0.136, "formation_energy_eV_per_atom": -1.278, "structure_is_from": "the Materials Project"}], "energy_above_that_mixture_meV_per_atom": 52}, "notes_on_the_results": {"notes": ["DFT reaches this structure both by itself and after a learned potential has taken the relaxation's first steps. No distortion of lower symmetry was looked for, except any that an order of spins or orbitals brings, so the crystal may be unstable against one.", "The crystal's relaxation moved far from the starting structure.", "Through its 6 Cl, Na shares corners with 6 Cu. Through its 3 Cl, Cu shares corners with 3 Na. That count leaves out Cs.", "The magnetic order is undecided, since the lowest states are too close to rank with confidence.", "Occupations of the d shells' natural orbitals, out of 1 for each spin, with U = 3 eV on Cu: Cu, majority 1.00 × 2, 0.99 × 2, 0.98 and minority 1.00 × 2, 0.99, 0.98, 0.71.", "The electrons with a U may settle in several states, and this is the lowest that a search found in this cell.", "Its Fermi level lies about 0.2 eV above a gap of about 0.6 eV, with 1 electron between them for every 11 atoms, and about 0.2 eV below a gap of about 3.5 eV, with 1 hole between them for every 11 atoms.", "The crystal comes out as a metal with its U, which suits insulators: a U favours moments, and an order of charges or orbitals that would open a gap can be missed."]}, "run_times": {"relaxation_and_ground_state": ["The learned potential PET-MAD, first guess at the structure, which DFT may not use (11 atoms): 12 s on 4 vCPUs (Intel Xeon).", "r²SCAN+U+rVV10 single point, 7 runs (11 atoms): from 6 s (16 k-points, spin-polarised, light settings) to 16 s (30 k-points, spin-polarised) on 4 vCPUs, summing to 74 s.", "r²SCAN+U+rVV10 single point, 29 runs (spin-polarised): from 7 s (11 atoms, 100 k-points, light settings) to 2.6 min (44 atoms, 96 k-points) on 16 vCPUs, summing to 14 min.", "r²SCAN+U+rVV10 search for the lowest filling of the orbitals, 3 runs (11 atoms, 2×2×2 k-mesh, spin-polarised, light settings): 16 to 62 s each on 4 vCPUs, summing to 2.3 min.", "r²SCAN+U+rVV10 relaxation, 3 runs (11 atoms, spin-polarised): from 13 s (48 k-points, 2 steps) to 43 s (120 k-points, 6 steps) on 16 vCPUs (Intel Xeon), summing to 78 s.", "r²SCAN+U+rVV10 single point with band energies, 2 runs (11 atoms, 384 k-points, spin-polarised): 18 s (bands at 21 k-points) and 67 s (bands at 226 k-points) on 16 vCPUs.", "Together these used 4.7 vCPU-hours."]}}